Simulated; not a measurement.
{"property": "binding of a point defect to a dislocation", "host": "CdTe", "host_structure": "zinc-blende", "dislocation": "Frank partial of interstitial type", "burgers_vector": "1/3⟨111⟩, 3.79 Å long", "line": "⟨110⟩", "fault_plane": "{111}", "core": "Cd core", "form": "a bonding that the learned potential proposed", "defect": "Mg in place of Cd", "series": ["Substitutes for Cd, and its vacancy, at the Frank partial of interstitial type (Cd core) in CdTe, by defect", "Mg in place of Cd at the dislocations of CdTe, by dislocation"], "definition": "The defect's energy in the perfect crystal less that at its best place found at the core, each over the same cell without it, so that a positive value means attraction. The defect is defined by the atoms added and removed, and may take any shape. The main value has the Fermi level 65% of the way up each method's own gap, which is about as near to the middle as the clean cores stay neutral in HSE06, and on each side the charge that HSE06 makes stable there, among those found. The cores' own bands keep their filling.", "cell": "A periodic cell of 624 atoms, 18.5 Å long along the line, has two straight dislocations of opposite sign, joined by a ribbon of extrinsic stacking fault. Each lies 24 Å from the nearest other, and the cell was strained to cancel its mean stress, except along the line. The two cores are chemically unlike, and can carry opposite charges, which shifts each one's electrostatic potential. One dislocation takes the defect.", "method": "Plane-wave PAW DFT in our DFT code, at 0 K, with no vibrations or spin–orbit coupling. Every run has a cutoff of 330 eV (the middle of its fade, and below the program's default for many elements), with our DFT code's larger frozen core for Cd and Te, and Gaussian smearing of 0.01 eV. r²SCAN relaxed the structures, at its own lattice. The values in HSE06 and a dielectric-dependent r²SCAN hybrid (13.3% exact exchange, which is 1/ε∞ in r²SCAN) are single points on those. Each supercell's energy follows our DFT code's search for lower electronic states, magnetic ones included. The reference is a perfect supercell of 576 atoms with the same length along the line. Forces are under 0.02 eV/Å, at the k-point (¼, ¼, ¼). Charged cells have Kumagai and Oba's correction, with r²SCAN's static permittivity (a mean of 10.7), and the two cells are aligned by the potential at the atoms farthest from the cores. A charge counts only where our own test finds its carriers bound to the defect, and not spread through the cell or along a core. A carrier that only a hybrid's own relaxation would trap is missed.", "search": "At the core the learned potential PET-MAD made 64 relaxations, from unlike sites and from random leaps. At each charge of the main search another learned potential relaxed 44 starts. DFT relaxed 22 structures: the lowest of those and some sites picked for their strain or bonding, and at other charges its own lowest and some with a bond opened. The perfect crystal was searched likewise, with 4 in DFT.", "known_errors": "This kind of calculation missed its small check against measurements. In Si, r²SCAN binds neutral O 44% and neutral B 90% more strongly than measured, and neutral Au 53% more weakly, though measurements average over sites. A weaker check of sites, mostly against images of nitride alloys, passed with 9 of 10: in eight cases in GaN, AlN and diamond (four from one experiment) r²SCAN puts the solute on the observed side of the core, as its size alone would, and in GaN it picks the dislocation that gathers more Al, but not the one that gathers more Mg. Binding energies in other hosts, and the charge levels, are unchecked. In 15 repeats, a cell with 1.8 times the atoms changed r²SCAN's binding by 0.025 eV (3%) on average, and by up to 0.08 eV (20%) for a charged dopant in GaAs. In 5, a longer line changed it by 0.016 eV (1%) on average. In 29 random cases, two searches from different seeds, one twice as wide and neither with exchanges of atoms, gave main values within 0.05 eV in 25. For a vacancy and an interstitial in SiC they differed by 0.6 and 0.7 eV (19 and 66%). In 6 cases the energy at some charge differed by over 0.1 eV, so the other charges and the levels are less sure. On 67 bindings in 14 semiconductors, r²SCAN in VASP differed by 0.024 eV (2%) on average, and at most by 0.18 eV (43%), for Cu in InP. That leaves out five in which VASP ended in another spin state, and those in which it gave no value. In 58 tests of r²SCAN, PBEsol and RPBE on small cells, these settings gave forces within 0.5% of those at 600 eV with the default cores.", "charge": {"at_the_core": 0, "in_the_perfect_crystal": 0}, "binding_energy_eV": {"r²SCAN": 0.04, "HSE06": 0.06, "dielectric-dependent r²SCAN hybrid": 0.05}, "agreement": "All find attraction. They span 0.02 eV, or 40% of their mean size.", "by_charge": {"+2": {"r²SCAN at the core": "4 Te + 1 Cd at 2.69–3.15 Å, 0.0 μB, but not stable while the clean core is neutral, so the core itself may hold these carriers", "r²SCAN in the perfect crystal": "leaves holes in a band"}, "0": {"r²SCAN at the core": "4 Te at 2.74–2.77 Å, 0.0 μB", "r²SCAN in the perfect crystal": "4 Te at 2.80 Å, 0.0 μB", "binding_eV": {"r²SCAN": 0.04, "HSE06": 0.06}}, "−2": {"r²SCAN at the core": "changes the other dislocation's bonds, probably by passing carriers to it", "r²SCAN in the perfect crystal": "leaves electrons in a band"}}, "charge_levels": {"about": "Transitions between the charges that count, in eV above the perfect crystal's valence edge, so with no shallow, hydrogen-like ones. HSE06 has only the charges that r²SCAN makes stable, or nearly so, in or near its gap, at the core or in the crystal. The core's are given only within the window in which the clean core stays neutral, as judged by the clean array's bands and by opening or forming a bond to trap two carriers, with like trials of one.", "r²SCAN": {"crystal's_gap": 1.17, "in_the_perfect_crystal": "none found", "window": [0.67, 1.15], "at_the_core": "none found", "binding_eV_with_the_Fermi_level_at_the_window's_ends": [0.05, 0.04]}, "HSE06": {"crystal's_gap": 1.52, "in_the_perfect_crystal": "none found", "window": [0.93, 1.49], "at_the_core": "none found", "binding_eV_with_the_Fermi_level_at_the_window's_ends": [0.08, 0.06]}}, "by_place": {"about": "r²SCAN's binding at each unlike place that it relaxed, with the charge 0 there and in the perfect crystal.", "columns": ["x from the core's middle (Å)", "y", "the clean site's volume (% over the crystal's)", "nearest atoms", "binding (eV)"], "rows": [[3.8, -2.2, -6.7, "4 Te at 2.74–2.77 Å", 0.04], [3.8, -2.2, -6.7, "4 Te at 2.74–2.77 Å", 0.04], [5.0, 1.5, -5.1, "4 Te at 2.75–2.76 Å", 0.03], [-0.8, 4.2, -3.9, "4 Te at 2.76–2.88 Å", 0.02], [3.2, 4.9, -4.0, "4 Te at 2.77–2.82 Å", 0.02], [-11.4, -11.7, 0.2, "4 Te at 2.80 Å", 0.0, "between the dislocations"], [-1.8, -4.6, 5.4, "4 Te at 2.82–2.91 Å", -0.02], [3.9, -2.2, -6.7, "4 Te at 2.74–2.80 Å", -0.5], [0.1, -1.2, -5.1, "1 Cd + 3 Te at 2.70–3.14 Å", -0.54]]}, "structures_in_r²SCAN": {"about": "Of the main states. Atoms are given in Å from the guest, with z along the line, and at the core y normal to {111}. The crystal's nearest neighbours are 2.84 Å apart. A Löwdin charge depends on its basis, and suits only a comparison of the two places.", "clean_core": {"period_ang": 4.64, "in_9.27_ang_of_line": {"rings_of_3_4_5_or_7_atoms": {"5": 2, "7": 4}, "atoms_without_their_four_usual_neighbours": {"Cd bonded to 1 Cd and 2 Te": 4}}, "shortest_and_longest_bonds_ang": {"Cd–Te": [2.79, 2.97], "Cd–Cd": [2.66, 2.66]}, "least_and_greatest_bond_angle_deg": [76, 154]}, "at_the_core": {"ang_from_the_core's_middle": 4.4, "side": "the extra half-plane's (compressed)", "clean_site's_Voronoi_volume_percent_over_the_crystal's": -6.7, "clean_site's_neighbours": {"Te": 4}, "electron's_potential_energy_at_the_clean_site_over_the_far_atoms'_eV": 0.3, "nearest_atoms": "4 Te at 2.74–2.77 Å", "ang_off_its_site": 0.02, "host_atoms_that_moved_over_0.3_bonds": 0, "Lowdin_charge_e": 1.36, "moment_added_to_the_cell_muB": 0.0, "atoms": ["Mg 0.00 0.00 0.00", "Te -0.18 2.73 0.18", "Te 2.59 -0.94 0.09", "Te -1.41 -0.66 2.29", "Te -1.41 -0.63 -2.30", "Cd -3.39 1.42 1.99", "Cd -1.57 -3.42 -2.17", "Cd 1.14 3.65 -2.11", "Te -0.26 -4.42 0.15", "Cd -2.75 3.38 -1.01", "Cd 3.90 -0.03 -2.22", "Cd 2.49 -3.75 0.14", "Cd -1.57 -3.44 2.48", "Cd -3.41 1.42 -2.69", "Cd 1.16 3.66 2.48", "Cd 3.92 -0.03 2.40", "Cd 0.02 0.02 4.62", "Cd 0.01 0.01 -4.66"]}, "in_the_perfect_crystal": {"nearest_atoms": "4 Te at 2.80 Å", "ang_off_its_site": 0.0, "host_atoms_that_moved_over_0.3_bonds": 0, "Lowdin_charge_e": 1.36, "moment_added_to_the_cell_muB": 0.0, "relaxation_volume_from_the_cell's_pressure_ang3": -3.0, "atoms": ["Mg 0.00 0.00 0.00", "Te 0.00 2.80 0.00", "Te -2.64 -0.93 0.00", "Te 1.32 -0.93 -2.29", "Te 1.32 -0.93 2.29", "Cd 4.00 0.00 -2.32", "Cd 1.34 -3.78 -2.32", "Cd 4.00 0.00 2.32", "Cd -1.33 3.78 -2.31", "Cd 2.67 3.78 0.00", "Cd 1.34 -3.78 2.32", "Cd -1.33 3.78 2.31", "Cd -2.68 -3.78 0.00", "Cd -4.01 0.00 -2.31", "Cd -4.01 0.00 2.31", "Cd 0.00 0.00 -4.63", "Cd 0.00 0.00 4.63"]}}, "run_times": ["r²SCAN relaxation of the host alone in the dipole's cell, with a search for lower electronic states, in our DFT code (624 atoms): 90 s on one H100.", "a search of a defect's sites and shapes, with the learned potential PET-MAD, 2 runs (576 to 624 atoms): 111 to 258 s each on 16 vCPUs (AMD EPYC 9755, Intel Xeon).", "r²SCAN relaxation of the defect in the dipole's cell, with a search for lower electronic states, in our DFT code, 22 runs (624 atoms): 93 to 742 s each on one H100.", "relaxations with a learned potential, and not DFT, 6 runs (576 to 624 atoms): 4 to 19 s each on one shared H100.", "r²SCAN relaxation of the host after the guest has left, in the dipole's cell, with a search for lower electronic states, in our DFT code, 3 runs (624 atoms): 131 to 165 s each on one H100.", "HSE06 single point of the defect in the dipole's cell, with a search for lower electronic states, in our DFT code, 3 runs (624 atoms): 220 to 224 s each on one H100.", "HSE06 single point of the host alone in the dipole's cell, with a search for lower electronic states, in our DFT code (624 atoms): 216 s on one H100.", "r²SCAN relaxation of carriers that the clean core traps, in the dipole's cell, with a search for lower electronic states, in our DFT code, 7 runs (624 atoms): 167 to 563 s each on one H100.", "HSE06 single point of carriers that the clean core traps, in the dipole's cell, with a search for lower electronic states, in our DFT code, 2 runs (624 atoms): 215 to 216 s each on one H100.", "dielectric-dependent r²SCAN hybrid single point of the defect in the dipole's cell, with a search for lower electronic states, in our DFT code (624 atoms): 330 s on one H100.", "dielectric-dependent r²SCAN hybrid single point of the host alone in the dipole's cell, with a search for lower electronic states, in our DFT code (624 atoms): 301 s on one H100.", "r²SCAN relaxation of the host alone in the perfect supercell, with a search for lower electronic states, in our DFT code (576 atoms): 61 s on one H100.", "r²SCAN relaxation of the defect in the perfect supercell, with a search for lower electronic states, in our DFT code, 4 runs (576 atoms): 66 to 83 s each on one H200.", "HSE06 single point of the defect in the perfect supercell, with a search for lower electronic states, in our DFT code (576 atoms): 158 s on one H200.", "HSE06 single point of the host alone in the perfect supercell, with a search for lower electronic states, in our DFT code (576 atoms): 135 s on one H200.", "dielectric-dependent r²SCAN hybrid single point of the defect in the perfect supercell, with a search for lower electronic states, in our DFT code (576 atoms): 237 s on one H200.", "dielectric-dependent r²SCAN hybrid single point of the host alone in the perfect supercell, with a search for lower electronic states, in our DFT code (576 atoms): 201 s on one H200."]}